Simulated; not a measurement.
{"formula": "Nb6PdAu", "space_group": "Pm-3", "property": "electric field gradients and quadrupole couplings", "method": {"name": "r²SCAN", "program": "dft", "known_error": "In our tests on 74 crystals, 83 quadrupole couplings of various elements lay typically 10% from the measured ones, and within 25% four times in five, though small ones can be far off."}, "notes": ["The gradients are for atoms at rest. Vzz is the tensor's principal value of largest size. A coupling is the size of eQVzz/h, for the isotope's tabulated quadrupole moment Q (Stone, IAEA, INDC(NDS)-0833, 2021).", "Spin–orbit coupling is left out, which can move the gradients at and beside Au. In our tests it moved some heavy elements' by next to nothing, and Bi's in Bi₂Se₃ by over half."], "structure": {"cell": {"a": 5.196}, "sites": [["Nb", "6f", 0.247, 0, 0.5], ["Pd", "1a", 0, 0, 0], ["Au", "1b", 0.5, 0.5, 0.5]], "relaxed_in": "r²SCAN", "starting_structure": "a calculated one, made by putting other elements into a structure from the Materials Project or the Crystallography Open Database and relaxing it with the learned potential PET-OMat"}, "values": {"sites": {"Nb": {"Vzz_1e21_V_per_m2": 7.99, "asymmetry": 0.21, "Vzz_axis": "along ⟨100⟩ (towards a neighbouring Nb)", "isotope": "93Nb", "quadrupole_coupling_size_MHz": 61.8, "highest_NQR_line_MHz": 10.3}, "Pd": {"Vzz_1e21_V_per_m2": 0.0}, "Au": {"Vzz_1e21_V_per_m2": 0.0}}}, "ground_state": {"method": "r²SCAN", "program": "dft", "energy_above_hull_meV_per_atom": 18, "magnetic_order": "none"}, "notes_on_the_results": {"notes": ["By Löwdin's projections, Nb's d orbitals hold 4.34 electrons, and dxy + dx²−y² − (dxz + dyz)/2 − dz² is −0.33, with z along the axis of Vzz. These counts move charge from anions to cations, so they compare only between sites with like neighbours, and to about 0.03 electron. A positive imbalance makes Vzz more positive, but uneven p orbitals, which aren't counted, often outweigh it."]}, "run_times": {"this_property": ["r²SCAN single point with electric field gradients (8 atoms, 2,662 k-points): 11 s on 16 vCPUs (Intel Xeon).", "r²SCAN single point with electric field gradients (8 atoms, 1,372 k-points): 20 s on 4 vCPUs (Intel Xeon).", "r²SCAN single point (8 atoms, 686 k-points): 14 s on 4 vCPUs (Intel Xeon).", "Together these used 5.2 vCPU-minutes."]}}